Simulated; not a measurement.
{"property": "formation energy and charge levels of a defect in a 2D semiconductor or insulator", "host": "monolayer PtSe₂ (1T)", "formula": "PtSe2", "defect": "I on a site of Se", "symbol": "I_Se", "series": ["Atoms on a site of Se, in monolayer PtSe₂, with what is put in changing", "Monolayers with I on the site of an anion, with the host changing"], "method": "Plane-wave PAW DFT in our DFT code, on a free-standing monolayer that repeats only in its plane, with no symmetry and no vibrations. r²SCAN+rVV10 made 54 rough relaxations in a cell of 36 sites at one k-point, from different sites, remade bonds, random moves and net spins, and from the lowest neutral shapes among 120 relaxations in the learned potential PET-MAD and in another. r²SCAN+rVV10 relaxed the lowest few at each charge in the main cell of 75 sites at Γ, and HSE06, which has no dispersion here, relaxed the lowest few of those, and each charge's shape at the next. r²SCAN+rVV10 also tried HSE06's lowest. rev-vdW-DF2 relaxed only r²SCAN+rVV10's lowest, or failing that HSE06's. Each of these three functionals has its own lattice, which is held. Forces were brought under 0.025 eV/Å. The charges from −2 to +2 were tried. The screened hybrid is a single point on HSE06's structure. It is r²SCAN with a share of exact exchange that follows the sheet's calculated screening, from 6% at short range to 100% at long range. Spin–orbit coupling is only in the values that name it, which are single points with any moment along the normal. Each listed charge's lowest state in the main cell was tested by our DFT code's search for lower electronic states. A charged cell is corrected to a lone defect by our own form of the dielectric-slab correction (after Komsa and others, Phys. Rev. X 4, 031044), with r²SCAN+rVV10's static polarisabilities and the far atoms' potentials.", "lab_check_and_known_error": "This kind missed its lab check for levels, sites and ionisation energies, and passed it for the type of doping. The levels were measured by tunnelling in Mo and W dichalcogenides on substrates, while these sheets are free, and are themselves uncertain by 0.1 to 0.35 eV. With spin–orbit shifts added, HSE06's one-electron levels missed 21 measured depths by 0.30 eV on average (14% of the gap, against a mark of 10%), mostly by being shallower, and ordered 87% of clearly different pairs rightly. Its charge transition levels missed 12 by 0.29 eV (15%), the screened hybrid's by 0.27 (14%), and both ordered only 55% rightly. HSE06 had the measured type of doping in 24 of 26 cases, and the site, shape or spin in 10 of 14, some of them measured on thicker crystals, and two hosts' ionisation energies missed by 3% on average. Before doubtful measurements were set aside those were 25 of 29, 10 of 15 and, for three hosts, 6%. No formation energy was checked against a measurement. In r²SCAN+rVV10, and mostly in Mo and W dichalcogenides, a cell about twice as large moved formation energies and levels by 0.02 eV on average (under 1% of the mean energy or gap), though a shallow carrier's can move by 0.2. In that functional VASP repeated 49 formation energies to 0.02 eV on average (0.7% of their mean size), and 99 levels to under 0.01 eV (0.3% of the gap). In 59 cases from across this kind, a search with three times the starts found an HSE06 state that was over 0.1 eV lower (4% of a typical gap) at 10 of 195 charges, by up to 0.85 eV, though at none in a Mo or W dichalcogenide.", "definitions": "A defect counts as named while its guests stay near their sites and no other atom leaves its own by most of a bond. Other defects of the same atoms, such as swaps, weren't searched in full. Charge transition levels are thermodynamic, between the lowest shapes and spins found at each charge, and include the weakly screened energy of charging a sheet in vacuum. Of the band gaps, only the screened hybrid's and G₀W₀'s have that energy too, so a level just beyond another method's edge (a negative depth) can be inside a free sheet's gap. The screened hybrid's depths can be a few tenths of an eV too large, as its gap is mostly wider than G₀W₀'s and lacks spin–orbit coupling. A substrate or a dielectric would narrow the gap, and make donors and acceptors shallower. A carrier spreads over the cell if its mean weight on the outer half of the atoms is over 60% of that on all. A charge that is only such a carrier isn't counted, and a method that doesn't hold a charge has no value for its levels. A defect that is positive at mid-gap acts as a donor, and one that is negative as an acceptor, while a neutral one may still be a deep trap. There two charges are given where a level lies within 0.1 eV, and a neutral defect's spread carrier counts as given up. The screening length is 2π times the in-plane polarisability. One-electron levels are Kohn–Sham eigenvalues above that method's valence band, aligned by the far atoms with no charge correction. They're among the ten bands on either side of the last filled one, less those that spread over the cell. Without spin or spin–orbit coupling each holds two electrons. HSE06's solid reservoirs have r²SCAN+rVV10's cells, which are scaled to its own minimum unless they hold layers, chains or molecules. In a limit that is rich in one of the host's elements, the monolayer sets the other's, and no further compound is considered. A method in which the monolayer is unstable against its elements has no such limits. Heights count from the bent sheet, and nearest atoms are in Å from the defect's middle, with z along the normal. Moments are Hirshfeld's. A small v is a vacancy.", "notes": ["HSE06 suits metals poorly, so its formation energies that rest on metallic Pt are less sure, though the levels don't rest on that. In HSE06, r²SCAN+rVV10 and rev-vdW-DF2 that metal has a cohesion of about 4.9, 6.1 and 5.9 eV an atom.", "I_Se(-1) has another spin within 0.05 eV in HSE06, so its spin is undecided.", "At the charge +2, r²SCAN+rVV10 didn't hold a further hole at the defect.", "In r²SCAN+rVV10 the level to the charge -2 lies well inside the conduction band, and isn't listed.", "In HSE06 the charge -1 is stable over less than 0.15 eV, which is within the method's error."], "host_values": {"lattice_constants_Å": {"HSE06": [3.692], "r²SCAN+rVV10": [3.684], "rev-vdW-DF2": [3.719]}, "bonds_in_HSE06_Å": {"Pt–Se": [2.5]}, "band_gap_eV": {"HSE06": 1.98, "screened hybrid": 2.47, "r²SCAN+rVV10": 1.57, "rev-vdW-DF2": 1.3, "r²SCAN+rVV10 with spin–orbit coupling": 1.4, "G₀W₀ from r²SCAN, on HSE06's structure": 2.35}, "valence_band_from_the_vacuum_eV": {"HSE06": -6.13, "screened hybrid": -6.44, "r²SCAN+rVV10": -5.95, "rev-vdW-DF2": -5.86, "r²SCAN+rVV10 with spin–orbit coupling": -5.75}, "static_screening_length_in_r²SCAN+rVV10_Å": 45.9, "formation_energy_eV_per_formula_unit": {"HSE06": -1.55, "r²SCAN+rVV10": -1.06, "rev-vdW-DF2": -0.88}}, "formation_energy_when_neutral_eV": {"from solid I (Cmce) and solid Se (P3_121)": {"HSE06": 1.11, "r²SCAN+rVV10": 1.11, "rev-vdW-DF2": 1.05}, "on the two limits": "They are lower bounds, since a guest's own compounds with the host's elements may form first, which can raise them by several eV.", "Pt-rich, with I from solid I (Cmce)": {"HSE06": 0.34, "r²SCAN+rVV10": 0.58, "rev-vdW-DF2": 0.61}, "Se-rich, with I from solid I (Cmce)": {"HSE06": 1.11, "r²SCAN+rVV10": 1.11, "rev-vdW-DF2": 1.05}}, "charge_with_the_Fermi_level_at_mid_gap": {"HSE06": "+1 or 0", "screened hybrid": "+1 or 0", "r²SCAN+rVV10": "+1 or 0", "rev-vdW-DF2": "+1 or 0"}, "charges_stable_within_the_gap": {"HSE06": [1, 0, -1], "screened hybrid": [1, 0, -1]}, "charge_transition_levels": [{"transition": "(+1/0)", "from_the_vacuum_eV": {"HSE06": -5.17, "screened hybrid": -5.2, "r²SCAN+rVV10": -5.17, "rev-vdW-DF2": -5.19, "r²SCAN+rVV10 with spin–orbit coupling": -5.18}, "above_the_valence_band_eV": {"HSE06": 0.97, "screened hybrid": 1.24, "r²SCAN+rVV10": 0.78, "rev-vdW-DF2": 0.67, "r²SCAN+rVV10 with spin–orbit coupling": 0.57}, "below_the_conduction_band_eV": {"HSE06": 1.01, "screened hybrid": 1.23, "r²SCAN+rVV10": 0.8, "rev-vdW-DF2": 0.63, "r²SCAN+rVV10 with spin–orbit coupling": 0.83}}, {"transition": "(0/-1)", "from_the_vacuum_eV": {"HSE06": -4.28, "screened hybrid": -4.32, "r²SCAN+rVV10": -4.3, "rev-vdW-DF2": -4.36, "r²SCAN+rVV10 with spin–orbit coupling": -4.29}, "above_the_valence_band_eV": {"HSE06": 1.86, "screened hybrid": 2.12, "r²SCAN+rVV10": 1.65, "rev-vdW-DF2": 1.5, "r²SCAN+rVV10 with spin–orbit coupling": 1.46}, "below_the_conduction_band_eV": {"HSE06": 0.12, "screened hybrid": 0.35, "r²SCAN+rVV10": -0.08, "rev-vdW-DF2": -0.19, "r²SCAN+rVV10 with spin–orbit coupling": -0.06}}], "agreement_of_the_methods": "HSE06, r²SCAN+rVV10 and rev-vdW-DF2 agree on the sign of the formation energy from the elements, and span 0.06 eV, or 5% of the largest. HSE06, screened hybrid, r²SCAN+rVV10 and rev-vdW-DF2 agree on its charge at mid-gap, though a level lies close to there. From the vacuum, the 4 functionals' (+1/0) levels span 0.03 eV, or 2% of HSE06's gap. From the vacuum, the 4 functionals' (0/-1) levels span 0.08 eV, or 4% of HSE06's gap.", "states": [{"charge": 1, "method": "HSE06", "net_spin_μB": 0, "structure": "One I lies 0.42 Å outwards from a site of Se, with 3 Pt at 2.74 Å.", "Bader_charges_e": ["I +0.07"], "one_electron_levels_in_the_gap_eV": {"HSE06": ["1.74 (×2): empty, 52% on Se, 38% on Pt, 10% on I", "1.92: empty, 54% on Se, 39% on Pt, 8% on I"], "r²SCAN+rVV10 with spin–orbit coupling": ["1.02 (×2): empty", "1.13 (×2): empty", "1.30 (×2): empty"]}, "charge_correction_eV": 0.76, "nearest_atoms": ["I 0.00 0.00 1.82", "Pt 0.00 -2.17 0.15", "Pt -1.88 1.09 0.15", "Pt 1.88 1.09 0.15", "Se 1.83 -1.06 -1.16", "Se 0.00 2.11 -1.16", "Se -1.83 -1.06 -1.16", "Se -1.88 3.25 1.39", "Se 1.88 -3.25 1.39", "Se 3.75 0.00 1.39", "Se 1.88 3.25 1.39", "Se -1.88 -3.25 1.39", "Se -3.75 0.00 1.39"]}, {"charge": 0, "method": "HSE06", "net_spin_μB": 1, "structure": "One I lies 0.59 Å outwards and 0.27 Å sideways from a site of Se, with 3 Pt at 2.72 (×2) and 3.15 Å.", "largest_moments_μB": ["Pt 0.38", "Se 0.35", "I 0.07"], "Bader_charges_e": ["I -0.04"], "one_electron_levels_in_the_gap_eV": {"HSE06": ["0.69: up, filled, 56% on Se, 36% on Pt, 8% on I", "1.88: down, empty, 54% on Se, 41% on Pt"], "r²SCAN+rVV10 with spin–orbit coupling": ["0.67: filled", "1.19: empty", "1.23: empty", "1.29: empty", "1.37: empty"]}, "nearest_atoms": ["I 0.00 0.00 2.00", "Pt -0.21 -2.04 0.21", "Pt 1.66 1.20 0.21", "Pt -2.13 1.23 0.02", "Se 1.61 -0.93 -1.10", "Se -0.19 2.21 -1.15", "Se -2.01 -0.95 -1.15", "Se 3.56 0.13 1.44", "Se 1.67 -3.14 1.44", "Se -2.13 3.34 1.30", "Se -3.96 0.18 1.30", "Se 1.63 3.39 1.41", "Se -2.12 -3.10 1.41"]}, {"charge": -1, "method": "HSE06", "net_spin_μB": 2, "structure": "One I lies 0.81 Å outwards and 0.31 Å sideways from a site of Se, with 3 Pt at 2.70 and 3.17 (×2) Å.", "largest_moments_μB": ["Pt 0.40", "Pt 0.40", "Se 0.33", "Se 0.33", "I 0.18"], "Bader_charges_e": ["I -0.19"], "one_electron_levels_in_the_gap_eV": {"HSE06": ["0.78: up, filled, 57% on Se, 36% on Pt, 7% on I", "0.87: up, filled, 50% on Se, 35% on Pt, 15% on I"], "r²SCAN+rVV10 with spin–orbit coupling": ["0.75: filled", "0.90: filled", "1.32: empty"]}, "charge_correction_eV": 0.76, "nearest_atoms": ["I 0.00 0.00 2.21", "Pt 0.00 -1.88 0.26", "Pt -1.88 1.38 0.07", "Pt 1.88 1.38 0.07", "Se -1.78 -0.78 -1.10", "Se 1.78 -0.79 -1.10", "Se 0.00 2.37 -1.19", "Se 1.91 -2.96 1.45", "Se -1.91 -2.97 1.45", "Se 1.88 3.53 1.30", "Se -1.87 3.53 1.30", "Se 3.74 0.34 1.35", "Se -3.73 0.34 1.35"], "next_states_found": [{"higher_by_eV": {"HSE06": 0.02}, "net_spin_μB": 0, "structure": "One I lies 0.67 Å outwards and 0.39 Å sideways from a site of Se, with 3 Pt at 2.72 (×2) and 3.28 Å. Of the host's atoms, these have drawn apart: Pt–Se from 2.50 to 3.07 Å. The sheet bends by 0.2 Å across the cell."}]}], "lowest_neutral_shapes_of_the_search": [{"method": "r²SCAN+rVV10, roughly, in the small cell", "above_the_lowest_eV": 0.0, "net_spin_μB": 1, "structure": "One I lies 0.54 Å outwards and 0.20 Å sideways from a site of Se, with 3 Pt at 2.74 (×2) and 3.06 Å."}, {"method": "r²SCAN+rVV10, roughly, in the small cell", "above_the_lowest_eV": 2.05, "net_spin_μB": 1, "structure": "One I lies 1.31 Å beyond the sheet's outer plane of atoms, bridging two atoms, with 1 Pt at 2.67 Å and 1 Se at 2.95 Å. A site of Se is empty, and around it Pt–Pt is 3.21, 3.56 and 3.64 Å, against 3.68 Å in the perfect sheet. Of the host's atoms, these have drawn apart: Pt–Se from 2.51 to 3.63 Å."}], "run_times": ["r²SCAN+rVV10 single point in our DFT code (36 atoms): 16 s on 4 vCPUs (AMD EPYC).", "r²SCAN+rVV10 rough relaxations of the search, up to eight in turn, in our DFT code, 14 runs (36 atoms): 31 to 4,848 s each on 4 vCPUs (AMD EPYC, Intel Xeon).", "relaxations with a learned potential, and not DFT (36 atoms): 5 s on one shared H100.", "relaxations with the learned potential PET-MAD, and not DFT (36 atoms): 54 s on 16 vCPUs (AMD EPYC).", "r²SCAN+rVV10 single point in our DFT code, 5 runs (75 atoms): 33 to 166 s each on 16 vCPUs (AMD EPYC, Intel Xeon).", "r²SCAN+rVV10 relaxation in our DFT code, 8 runs (75 atoms): 57 to 349 s each on 16 vCPUs (AMD EPYC, Intel Xeon).", "HSE06 single point in our DFT code (75 atoms): 15 s on one H200.", "HSE06 relaxation in our DFT code, 7 runs (75 atoms): 10 to 18 s each on one H200.", "HSE06 search for a lower electronic state in our DFT code, 3 runs (75 atoms): 22 to 29 s each on one H200.", "r²SCAN+rVV10 search for a lower electronic state in our DFT code, 4 runs (75 atoms): 167 to 370 s each on 16 vCPUs (AMD EPYC, Intel Xeon).", "screened hybrid single point in our DFT code (75 atoms): 23 s on one H200.", "screened hybrid single point with a search for a lower electronic state in our DFT code, 3 runs (75 atoms): 36 to 82 s each on one H200.", "rev-vdW-DF2 single point in our DFT code (75 atoms): 21 s on 16 vCPUs (AMD EPYC).", "rev-vdW-DF2 relaxation with a search for a lower electronic state in our DFT code, 3 runs (75 atoms): 49 to 143 s each on 16 vCPUs (AMD EPYC, Intel Xeon).", "r²SCAN+rVV10 spin–orbit single point in our DFT code (75 atoms): 12 s on one H100.", "r²SCAN+rVV10 spin–orbit single point with a search for a lower electronic state in our DFT code, 3 runs (75 atoms): 17 to 34 s each on one H200.", "HSE06 search for a lower electronic state in our DFT code (75 atoms): 861 s on 16 vCPUs (AMD EPYC)."]}